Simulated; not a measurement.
{"molecule": "Si(iPr)Cl3", "what": "The cross section and rate for the ionisation of trichloro(isopropyl)silane by electrons, with its polarisability, in the gas", "formula": "C3H7Cl3Si", "ligands": {"iPr": "isopropyl"}, "about": "Each species is calculated as one molecule in vacuum, in its lowest form found. Molecules are chosen to fill series, and some have never been made.", "series": ["The ions of M(iPr)Cl3, in the gas", "The ions of SiCl3X, in the gas", "The ions of Si(iPr)X3, in the gas", "The ions of Si(iPr)₄₋ₙClₙ, in the gas"], "method": {"structure": "The lowest form found of the neutral, a singlet, from starts that the learned potential OrbMol-v2 proposed. It was relaxed in ωB97X-D3(BJ), in PySCF.", "cross_section": "The binary-encounter-Bethe (BEB) model of Kim and Rudd (Phys. Rev. A 50, 3954), a formula with no fitted constant, on the binding and kinetic energies of Hartree–Fock orbitals from PySCF 2.15.1. Those are in def2-TZVP. The level with the largest share (97%) of the orbital that ωB97X-D3(BJ)'s ion lacks is moved to ωB97M-V's vertical ionisation energy, as is any that lies above that, and the others keep Hartree–Fock's energies, which are often too deep. The rates depend strongly on those levels, so they're rougher than the peak. It's the total over all the ions that a collision gives, but leaves out excitation followed by autoionisation. Orbitals of like energies are listed together. Atoms beyond Ne have that basis uncontracted, and SBKJC core potentials, after Huo and Kim (Chem. Phys. Lett. 319, 576). Ionisation from those cores is left out.", "on_G₀W₀'s_levels": "The same sum, on ωB97X-D3(BJ)'s orbitals in that basis, with their binding energies from PySCF's G₀W₀ (density-fitted, by analytic continuation), and with no level moved. Each estimates a band of the photoelectron spectrum, without spin–orbit coupling, though beyond about 20 eV a real band often breaks up into satellites. Levels that DFT puts deeper than 40 eV only keep DFT's energies, and are marked so. A level's make-up is Löwdin's, in the free atoms' orbitals.", "dipole_and_polarisability": "ωB97M-V without its VV10 term, in PySCF, with all electrons in x2c-TZVPPall and diffuse functions. The polarisability is the electronic part alone, from the dipole in small static fields."}, "checks_against_measurements": ["On 13 measured peak cross sections of main-group molecules (etchants, CO2 and halides of Si, Ga, Ge and Sn), BEB on Hartree–Fock's levels is off by a mean of 1.54 Å² (20.6%), and it misses the limits that were set beforehand (20% in values, 50% in their differences, and 85% of those with the right sign). Its mean signed error is -9.8%, and its largest is 3.71 Å². Its differences between related molecules are 38% off, and 10 of the 11 that are clearly not zero have the right sign. On those 13, BEB on G₀W₀'s levels is off by 22.7%, and misses the limits too. On 7 more (alcohols, oxides of nitrogen and C2H2), which are too few to judge, the two are off by 12.5% and 20.6%, or 16.1% and 19.5% with a rough value for SiMe4.", "The rates, and the cross sections away from the peak, aren't checked.", "On 240 measured photoelectron bands up to 20 eV, of 50 small closed-shell molecules with no metal (matched in order), G₀W₀ is off by a mean of 0.24 eV (1.6%) and at most 1.0 eV, which passes the limit of 3% that was set beforehand. On 58 measured first bands of closed shells, many with heavy atoms, G₀W₀ is off by a mean of 0.15 eV (1.3%) and at most 0.5 eV, which passes the limit of 3% that was set beforehand. Radicals' aren't checked.", "On 16 measured polarisabilities (of hydrides, halides, three metallocenes and OsO4), ωB97M-V is off by a mean of 0.31 Å³ (3.6%), which passes the limit of 6% that was set beforehand, as do its trends. It had no case like this one, so this counts as unchecked."], "vertical_ionisation_energy_eV": {"ωB97M-V": 10.71, "PBE0-D3(BJ)": 10.42, "r²SCAN-D4": 10.19, "B2GP-PLYP-D3(BJ)": 10.7, "CCSD(T)": 10.87}, "Hartree–Fock_orbitals_[binding_eV,kinetic_eV,electrons]": [[11.8, 29.5, 2, "moved to the ionisation energy"], [12.4, 25.1, 2], [12.8, 24.6, 4], [13.5, 27.2, 8], [14.1, 23.7, 2], [14.9, 26.6, 2], [15.3, 25.3, 2], [15.5, 22.0, 2], [16.0, 24.3, 2], [16.7, 23.3, 2], [17.3, 23.9, 2], [19.0, 20.1, 2], [22.4, 31.1, 2], [25.7, 34.8, 2], [29.2, 33.3, 2], [29.9, 14.9, 4], [31.2, 13.1, 2], [305.8, 435.9, 6]], "BEB_cross_section_Å²": {"12 eV": 0.153, "15 eV": 1.57, "20 eV": 6.04, "30 eV": 12.6, "50 eV": 18.0, "70 eV": 19.1, "100 eV": 18.5, "200 eV": 14.5, "500 eV": 8.38, "1000 eV": 5.04}, "its_peak": {"eV": 73, "Å²": 19.1}, "BEB_rate_coefficient_for_Maxwellian_electrons_m³_per_s": {"kT = 2 eV": {"value": 2.3e-16, "with_the_methods'_highest_and_lowest_ionisation_energies": [2.2e-16, 2.6e-16]}, "kT = 3 eV": {"value": 2.5e-15, "with_the_methods'_highest_and_lowest_ionisation_energies": [2.5e-15, 2.7e-15]}, "kT = 5 eV": {"value": 2e-14, "with_the_methods'_highest_and_lowest_ionisation_energies": [2e-14, 2.1e-14]}, "kT = 10 eV": {"value": 1.2e-13, "with_the_methods'_highest_and_lowest_ionisation_energies": [1.2e-13, 1.2e-13]}}, "on_G₀W₀'s_levels": {"G₀W₀_levels_[binding_eV,kinetic_eV,electrons,make-up]": [[11.1, 29.9, 2, "45% C 2p, 31% Cl 3p"], [11.7, 25.4, 2, "99% Cl 3p"], [12.1, 24.9, 4, "96% Cl 3p"], [12.7, 27.7, 2, "63% Cl 3p, 28% C 2p"], [12.7, 28.8, 4, "43% C 2p, 34% Cl 3p"], [12.8, 24.8, 2, "76% Cl 3p"], [13.3, 24.0, 2, "59% Cl 3p"], [14.2, 26.7, 4, "46% C 2p, 26% H 1s"], [14.6, 22.1, 2, "73% Cl 3p"], [15.0, 23.9, 2, "39% Cl 3p, 35% C 2p"], [15.6, 23.7, 2, "53% C 2p, 20% H 1s"], [16.1, 24.1, 2, "56% C 2p, 20% H 1s"], [17.5, 20.9, 2, "37% Cl 3p, 22% C 2p"], [20.1, 31.0, 2, "30% C 2s, 27% H 1s"], [22.8, 35.8, 2, "48% C 2s, 33% H 1s"], [25.2, 34.1, 2, "59% C 2s, 20% H 1s"], [25.3, 15.0, 4, "85% Cl 3s"], [26.4, 12.9, 2, "69% Cl 3s"], [279.9, 435.5, 6, "99% C 1s", "DFT's"]], "BEB_cross_section_Å²": {"12 eV": 0.129, "15 eV": 2.32, "20 eV": 7.51, "30 eV": 14.8, "50 eV": 20.5, "70 eV": 21.5, "100 eV": 20.6, "200 eV": 15.9, "500 eV": 9.13, "1000 eV": 5.47}, "its_peak": {"eV": 70, "Å²": 21.5}, "BEB_rate_coefficient_for_Maxwellian_electrons_m³_per_s": {"kT = 2 eV": 3.1e-16, "kT = 3 eV": 3.3e-15, "kT = 5 eV": 2.5e-14, "kT = 10 eV": 1.4e-13}, "agreement": "Its first level, at 11.06 eV, is 3% above ωB97M-V's vertical ionisation energy. Its peak is 12% above that on Hartree–Fock's levels, and its rate at kT = 3 eV is 31% above theirs."}, "in_ωB97M-V": {"dipole_moment_D": 2.15, "mean_polarisability_Å³": 15.1}, "atoms_in_ωB97X-D3(BJ)_Å": "Si 0.000 0.000 0.000; C -0.269 -2.091 1.838; C -0.965 -1.451 0.629; C -1.222 -2.468 -0.491; H 0.715 -2.498 1.556; H -0.114 -1.368 2.654; H -0.874 -2.923 2.233; H -1.931 -1.023 0.956; H -0.276 -2.891 -0.864; H -1.750 -2.015 -1.345; H -1.837 -3.303 -0.117; Cl 1.835 -0.588 -0.663; Cl -0.969 0.901 -1.548; Cl 0.268 1.391 1.464", "run_times": ["ωB97X-D3(BJ) relaxations of a neutral species, with its vibrations, and its single points in four functionals and with spin–orbit coupling, and its ions at that structure, its Hartree–Fock orbitals and its dipole in small fields, in PySCF (14 atoms): 559 s on 8 vCPUs (AMD EPYC).", "ωB97X-D3(BJ) single points of a neutral and its cation, with the neutral's Hartree–Fock orbitals and G0W0 levels, in PySCF (14 atoms): 104 s on 8 vCPUs (AMD EPYC)."]}